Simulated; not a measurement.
{"formula": "GaP", "crystal": "GaP", "space_group": "F-43m", "property": "how much a point defect lowers the lattice thermal conductivity", "of": {"defect": "Co on Ga's site", "site": "4a (0, 0, 0)", "charge": -1, "unpaired_electrons": 3, "guest's_distance_from_that_site_in_r²SCAN_Å": 0.0, "masses_amu": {"Co": 58.9, "Ga": 69.7}, "1e20_per_cm3_as_percent_of_the_atoms": 0.2}, "series": ["Defects on Ga's site in GaP, at a charge of −1, as scatterers of heat", "Co on Ga's site in GaP, at each charge, as a scatterer of heat", "Co on Ga's site in different crystals, at a charge of −1, as a scatterer of heat"], "method": {"programs": "VASP 6.6.1 for the forces, phono3py 4.13 for three-phonon scattering and the Boltzmann equation, FourPhonon 1.3 for four-phonon scattering, and our own scripts for the sum over the three lowest branches, isotope scattering (by Tamura's formula), relaxations, force constants and T-matrix", "steps": ["The defect's spin and starting structure were taken from a separate search of ours in VASP, among several structures. By that search's energies in r²SCAN, set against HSE06's band edges, this is its stable charge for Fermi levels from 0.3 to 1.93 eV above the valence-band top, in a gap of 2.26 eV.", "It was relaxed in r²SCAN in supercells of 64 and 216 sites, and from r²SCAN's structure in HSE06 and in PBEsol in 64, each at that method's own lattice constants, in a uniform background charge, with its spin held. Since one k-point can distort a defect in the small supercell, r²SCAN relaxed it there with 4 symmetric ones, and the force that one alone then leaves was taken out of the other two methods' relaxations. Its distances and stretching constants are given for the large supercell in r²SCAN, and for the small one in the other two. ", "In each of those, force constants were calculated for the guest and its first neighbours, and for any far-moved or spin-bearing atoms and their neighbours, by moves of ±0.02 Å, with symmetry used for equivalent atoms. In r²SCAN's small supercell that was done for the nearest 17 atoms, out to about the second neighbours, and every method takes the outer ones' part from there. HSE06 and PBEsol take the change from the small supercell to the large one from r²SCAN. Further out, to about 11 Å, the change in the force constants comes from the defect's strain and the pure crystal's third-order constants.", "Each phonon's rate of scattering is the T-matrix's, which holds to all orders for one defect in an endless crystal (after Mingo and others, 2010). It's averaged over the defect's orientations, multiplied by the concentration, and added to the phonon's other rates. A rate that is given for a frequency is a weighted mean over the phonons within about 12% of it, each scaled to it as the fourth power (or within about 20% and as the square, for the pure crystal's). So near a sharp resonance it can be far from the rate at that very frequency. Mass and bonds interfere, so their separate parts don't add up to the whole. A resonance here is a frequency at which one scattering channel's phase shift rises through an odd multiple of π/2, where that channel scatters as strongly as it can. It may be sharp or very broad, and is counted only if the shift goes on by at least 0.1π before it falls back. The shifts are found with the crystal's spectrum smoothed over about 0.2% of its highest frequency, so a resonance that needs a sharper feature of that spectrum, such as a flat band's edge, isn't counted. In 200 tests on coarser grids of frequencies and wavevectors, 96% gave the same result within 3%. In the others the lowest resonance moved by up to 60%, or was found on only one grid.", "The pure crystal was relaxed in each method, at 0 K and with no thermal expansion. HSE06's was relaxed in r²SCAN with the hybrid's change in the forces and stress added, as found in a supercell of 64 atoms.", "Its harmonic force constants come from moving each atom by ±0.02 Å, in r²SCAN in a supercell of 216 atoms. HSE06's and PBEsol's are those, plus the method's own difference from r²SCAN in 64 atoms. Each supercell has one k-point, away from Γ, and a cutoff of 420 eV. The host's Ga has its d shell in the PAW core. The dipoles' long-range part has VASP's Born charges in PBEsol, and the electronic permittivity in r²SCAN from our DFT code. It's multiplied by 1.02 in HSE06 and 0.89 in PBEsol, as fitted to their distant force constants.", "Its third- and fourth-order constants were fitted to the forces in small, randomly shaken supercells, in r²SCAN and in PBEsol. HSE06 has no fit of its own. It takes r²SCAN's, with the third order multiplied by 1.01, the ratio of the two methods' cubic forces in one shaken supercell.", "The conductivity is the lattice's alone, with three-phonon, four-phonon and natural isotope scattering, and is a mean over directions unless one is named. Relaxation times were summed over a mesh of 29,791 wavevectors, except in the three lowest branches, which our own script summed over 6,000 distinct ones that crowd towards Γ. There the three- and four-phonon rates are interpolated, with the three-phonon ones near Γ calculated on meshes two and four times as fine. For longer waves than were calculated, both are taken to fall as the square of the frequency. What the full solution of the Boltzmann equation adds to the relaxation times' result was taken from a mesh of 9,261 wavevectors, and the tunnelling between branches was added."], "known_error": "This method missed our pass mark against measurements at 300 K. For 11 impurities that give few free carriers, r²SCAN's added thermal resistivity is typically off by a factor of 1.6, either way, where the mark was 1.5. The worst three are off by 2.5 to 3, and the conductivity itself typically by 22%. Of 21 pairs of their samples that differ clearly, 15 are in the right order. A twelfth impurity gave no result. It's much worse for dopants that give free carriers. For five in Si, 3C-SiC and GaN, the measured added resistivity is typically four times r²SCAN's, and can be far more, probably because the carriers' own scattering is left out. So these values aren't those of a crystal with that many free carriers. The change in the force constants is cut off beyond the nearest atoms, in every method alike. Against r²SCAN's own forces for a frozen sound wave, on ten dopants, that put the bonds' part of the scattering off by about 10% in the middle of the acoustic band, and by a typical factor of 1.5 (2.7 at worst) at the lowest frequencies tested, either way. Against published calculations of 12 defects, r²SCAN's added resistivity is within 40% for nine. For three shallow dopants it's about two to four times smaller than theirs, which we haven't explained."}, "results": {"r²SCAN": {"mean_conductivity_at_300_K_without_free_carriers_W_per_m_K": {"pure": 103, "1e17 per cm³": 103, "1e18 per cm³": 102, "1e19 per cm³": 100, "1e20 per cm³": 85.6, "1e21 per cm³": 45.9}, "defects_per_cm3_that_lower_it_by": {"a tenth": 5.3e+19, "half": 7.4e+20}, "with_1e20_defects_per_cm3": {"fall_at_300_K_percent": 17, "added_thermal_resistivity_at_300_K_m_K_per_kW": 1.9, "conductivity_at_300_K_with_part_of_the_scattering_W_per_m_K": {"the change of mass alone": 99.1, "the change of the bonds alone": 88.8}, "other_conductivities_W_per_m_K": {"at 200 K": {"pure": 173, "with_defects": 133}, "at 400 K": {"pure": 71.1, "with_defects": 62.1}, "at 600 K": {"pure": 42.1, "with_defects": 38.7}, "with boundaries that limit free paths to 20 nm, at 300 K": {"pure": 8.03, "with_defects": 7.54}, "with boundaries that limit free paths to 100 nm, at 300 K": {"pure": 22.3, "with_defects": 19.7}, "with boundaries that limit free paths to 1000 nm, at 300 K": {"pure": 58.9, "with_defects": 49.4}}, "below_which_half_of_the_heat_is_carried_by_relaxation_times_at_300_K": {"frequency_THz": {"pure": 2.1}, "free_path_nm": {"pure": 770}}, "mean_scattering_rates_of_phonons_at_300_K_per_ns": {"0.5 THz": {"by_the_defects": 0.0027, "by_their_mass_alone": 0.00022, "by_their_bonds_alone": 0.0025, "in_the_pure_crystal": 0.77}, "1 THz": {"by_the_defects": 0.046, "by_their_mass_alone": 0.0039, "by_their_bonds_alone": 0.042, "in_the_pure_crystal": 5.0}, "1.5 THz": {"by_the_defects": 0.25, "by_their_mass_alone": 0.024, "by_their_bonds_alone": 0.23, "in_the_pure_crystal": 3.6}, "2 THz": {"by_the_defects": 0.94, "by_their_mass_alone": 0.11, "by_their_bonds_alone": 0.8, "in_the_pure_crystal": 3.9}, "3 THz": {"by_the_defects": 12, "by_their_mass_alone": 1.7, "by_their_bonds_alone": 8.4, "in_the_pure_crystal": 28}, "4 THz": {"by_the_defects": 13, "by_their_mass_alone": 3.2, "by_their_bonds_alone": 4.7, "in_the_pure_crystal": 160}}}, "lowest_resonance": "none up to 4.2 THz, below which over 90% of the pure crystal's heat is carried", "the_guest's_neighbours": [{"to": "4 P", "distance_Å": 2.28, "stretching_constant_eV_per_Å2": 5.8}], "Ga's_neighbours_in_the_pure_crystal": [{"to": "4 P", "distance_Å": 2.37, "stretching_constant_eV_per_Å2": 6.4}], "principal_stiffnesses_against_moving_that_atom_alone_eV_per_Å2": {"Co": [10.8, 10.8, 10.8], "Ga in the pure crystal": [10.9, 10.9, 10.9]}}, "HSE06": {"mean_conductivity_at_300_K_without_free_carriers_W_per_m_K": {"pure": 113, "1e17 per cm³": 113, "1e18 per cm³": 113, "1e19 per cm³": 110, "1e20 per cm³": 90.6, "1e21 per cm³": 45.1}, "defects_per_cm3_that_lower_it_by": {"a tenth": 4.2e+19, "half": 5.6e+20}, "with_1e20_defects_per_cm3": {"fall_at_300_K_percent": 20, "added_thermal_resistivity_at_300_K_m_K_per_kW": 2.2, "conductivity_at_300_K_with_part_of_the_scattering_W_per_m_K": {"the change of mass alone": 109, "the change of the bonds alone": 93.3}, "other_conductivities_W_per_m_K": {"at 200 K": {"pure": 189, "with_defects": 138}, "at 400 K": {"pure": 78.3, "with_defects": 66.5}, "at 600 K": {"pure": 46.7, "with_defects": 42.2}, "with boundaries that limit free paths to 20 nm, at 300 K": {"pure": 8.41, "with_defects": 8.0}, "with boundaries that limit free paths to 100 nm, at 300 K": {"pure": 23.6, "with_defects": 21.2}, "with boundaries that limit free paths to 1000 nm, at 300 K": {"pure": 63.2, "with_defects": 52.3}}, "below_which_half_of_the_heat_is_carried_by_relaxation_times_at_300_K": {"frequency_THz": {"pure": 2.1}, "free_path_nm": {"pure": 840}}, "mean_scattering_rates_of_phonons_at_300_K_per_ns": {"0.5 THz": {"by_the_defects": 0.0042, "by_their_mass_alone": 0.00021, "by_their_bonds_alone": 0.004, "in_the_pure_crystal": 0.75}, "1 THz": {"by_the_defects": 0.07, "by_their_mass_alone": 0.0038, "by_their_bonds_alone": 0.067, "in_the_pure_crystal": 4.4}, "1.5 THz": {"by_the_defects": 0.37, "by_their_mass_alone": 0.023, "by_their_bonds_alone": 0.36, "in_the_pure_crystal": 3.4}, "2 THz": {"by_the_defects": 1.3, "by_their_mass_alone": 0.1, "by_their_bonds_alone": 1.3, "in_the_pure_crystal": 3.5}, "3 THz": {"by_the_defects": 8.3, "by_their_mass_alone": 1.7, "by_their_bonds_alone": 6.0, "in_the_pure_crystal": 24}, "4 THz": {"by_the_defects": 5.9, "by_their_mass_alone": 3.2, "by_their_bonds_alone": 3.8, "in_the_pure_crystal": 120}}}, "lowest_resonance": "none up to 4.2 THz, below which over 90% of the pure crystal's heat is carried", "the_guest's_neighbours": [{"to": "4 P", "distance_Å": 2.33, "stretching_constant_eV_per_Å2": 5.8}], "Ga's_neighbours_in_the_pure_crystal": [{"to": "4 P", "distance_Å": 2.37, "stretching_constant_eV_per_Å2": 6.7}], "principal_stiffnesses_against_moving_that_atom_alone_eV_per_Å2": {"Co": [10.0, 10.4, 10.4], "Ga in the pure crystal": [11.3, 11.3, 11.3]}}, "PBEsol": {"mean_conductivity_at_300_K_without_free_carriers_W_per_m_K": {"pure": 98.3, "1e17 per cm³": 98.3, "1e18 per cm³": 98.0, "1e19 per cm³": 95.4, "1e20 per cm³": 78.7, "1e21 per cm³": 43.1}, "defects_per_cm3_that_lower_it_by": {"a tenth": 4e+19, "half": 6.7e+20}, "with_1e20_defects_per_cm3": {"fall_at_300_K_percent": 20, "added_thermal_resistivity_at_300_K_m_K_per_kW": 2.5, "conductivity_at_300_K_with_part_of_the_scattering_W_per_m_K": {"the change of mass alone": 94.4, "the change of the bonds alone": 82.1}, "other_conductivities_W_per_m_K": {"at 200 K": {"pure": 168, "with_defects": 124}, "at 400 K": {"pure": 66.4, "with_defects": 56.3}, "at 600 K": {"pure": 38.3, "with_defects": 34.6}, "with boundaries that limit free paths to 20 nm, at 300 K": {"pure": 8.13, "with_defects": 7.38}, "with boundaries that limit free paths to 100 nm, at 300 K": {"pure": 22.0, "with_defects": 18.3}, "with boundaries that limit free paths to 1000 nm, at 300 K": {"pure": 56.3, "with_defects": 44.4}}, "below_which_half_of_the_heat_is_carried_by_relaxation_times_at_300_K": {"frequency_THz": {"pure": 2.0}, "free_path_nm": {"pure": 760}}, "mean_scattering_rates_of_phonons_at_300_K_per_ns": {"0.5 THz": {"by_the_defects": 0.0023, "by_their_mass_alone": 0.00027, "by_their_bonds_alone": 0.002, "in_the_pure_crystal": 0.88}, "1 THz": {"by_the_defects": 0.043, "by_their_mass_alone": 0.0048, "by_their_bonds_alone": 0.037, "in_the_pure_crystal": 3.4}, "1.5 THz": {"by_the_defects": 0.29, "by_their_mass_alone": 0.032, "by_their_bonds_alone": 0.24, "in_the_pure_crystal": 3.5}, "2 THz": {"by_the_defects": 1.7, "by_their_mass_alone": 0.16, "by_their_bonds_alone": 1.4, "in_the_pure_crystal": 5.6}, "3 THz": {"by_the_defects": 29, "by_their_mass_alone": 2.7, "by_their_bonds_alone": 25, "in_the_pure_crystal": 32}, "4 THz": {"by_the_defects": 11, "by_their_mass_alone": 4.0, "by_their_bonds_alone": 9.3, "in_the_pure_crystal": 110}}}, "lowest_resonance": "none up to 4 THz, below which over 90% of the pure crystal's heat is carried", "the_guest's_neighbours": [{"to": "4 P", "distance_Å": 2.23, "stretching_constant_eV_per_Å2": 6.5}], "Ga's_neighbours_in_the_pure_crystal": [{"to": "4 P", "distance_Å": 2.37, "stretching_constant_eV_per_Å2": 6.5}], "principal_stiffnesses_against_moving_that_atom_alone_eV_per_Å2": {"Co": [11.7, 12.0, 12.0], "Ga in the pure crystal": [10.6, 10.6, 10.6]}}}, "agreement": "At 300 K, 1e20 of these defects per cm³ lower the mean conductivity by 17% in r²SCAN, 20% in HSE06 and 20% in PBEsol. So the methods roughly agree on the added resistivity, whose largest value is 1.30 times the smallest. Beside that of the Ga that it replaces, the guest's mean stiffness is 2% lower in r²SCAN, 9% lower in HSE06 and 12% higher in PBEsol, so they disagree on that change's sign. In every method the change of the bonds alone scatters more than that of mass. None of them has a resonance in the range that was searched.", "structure": {"host": {"cell_in_Å": {"r²SCAN": {"a": 5.467}, "HSE06": {"a": 5.463}, "PBEsol": {"a": 5.474}}, "sites_in_r²SCAN": [["Ga", "4a", 0.0, 0.0, 0.0], ["P", "4c", 0.25, 0.25, 0.25]], "starting_structure": "a measured one from the Crystallography Open Database"}, "the_guest's_place_in_r²SCAN_as_fractions_of_the_cell": [0.0, 0.001, 0.0], "nearby_atoms_in_r²SCAN_in_Å_from_the_guest_with_x_along_a_and_y_in_the_plane_of_a_and_b": [["Co", 0.0, 0.0, 0.0], ["P", 1.32, 1.32, 1.32], ["P", -1.32, -1.32, 1.32], ["P", -1.32, 1.32, -1.32], ["P", 1.32, -1.32, -1.32], ["Ga", 2.7, 2.7, 0.03], ["Ga", -0.03, 2.7, -2.7], ["Ga", 2.7, -0.03, -2.7], ["Ga", -2.71, -2.71, 0.03], ["Ga", -2.71, 0.02, -2.7], ["Ga", 2.7, 0.02, 2.71], ["Ga", -0.03, -2.71, 2.71], ["Ga", 2.7, -2.71, -0.02], ["Ga", 0.02, -2.71, -2.7], ["Ga", -2.71, 2.7, -0.02], ["Ga", -2.71, -0.03, 2.71], ["Ga", 0.02, 2.7, 2.71]]}, "notes": {"on all the methods": ["These values are for this defect alone, spread at random, with no clusters or precipitates. The higher concentrations may be far more than the crystal can dissolve.", "A charged defect comes with free carriers or with other defects that balance its charge, and their own scattering is left out, as is any heat that carriers conduct. For a shallow dopant, the free carriers can scatter more than the dopant does.", "The charge's pull on the ions is included only within the supercell. In 16 tests in r²SCAN, carrying it on to 11 Å by Coulomb's law typically raised the added resistivity by about 10% (from −4 to +21%), so it's probably a little low here, unless other charges screen that pull. The rates at the lowest frequencies typically rose by half, and at most nearly threefold, while some others fell. In 56 more tests it moved the lowest resonance by over 10% in about a tenth, and at most by a factor of two.", "Scattering by the defect's spin, or by its hopping between equivalent distortions, is left out.", "In r²SCAN the defect has less symmetry in the small supercell than in the large one. So where HSE06 and PBEsol split neighbours or stiffnesses that are alike in r²SCAN, that's probably their small supercell's doing.", "Spin–orbit coupling is left out.", "In r²SCAN, the added resistivity at 1e20 per cm³ changes by under 0.1% without the finest mesh of wavevectors, by relaxation times, and by 24% if the second neighbours' own force constants come from the strain alone. So the change in the bonds reaches far, and some of it probably lies beyond the atoms that were moved.", "The pure crystal's own force constants and scattering rates were calculated once beforehand, in 113 core-hours, which the runs below leave out.", "VASP prints its BRMIX warning once in a charged cell's first, rough run, since that starts from neutral atoms' density. That one is harmless."]}, "run_times": ["r²SCAN relaxation in VASP, 2 runs (64 to 216 atoms): 502 to 2,106 s each on 32 vCPUs (AMD EPYC, Intel Xeon).", "r²SCAN relaxation in VASP (64 atoms): 185 s on 16 vCPUs (Intel Xeon).", "r²SCAN force constants in VASP (64 atoms): 2,736 s on 16 vCPUs (Intel Xeon).", "the change in the force constants, and the supercell's stability, 4 runs: 1 to 3 s each on 4 vCPUs (AMD EPYC, Intel Xeon).", "r²SCAN force constants in VASP, 2 runs (216 atoms): 3,195 to 4,533 s each on 32 vCPUs (AMD EPYC).", "the T-matrix, and the Boltzmann equation in phono3py, 3 runs: 273 to 314 s each on 16 vCPUs (Intel Xeon).", "the scattering's phase shifts, for any resonances, 3 runs: 95 to 112 s each on 16 vCPUs (AMD EPYC).", "HSE06 relaxation in VASP (64 atoms): 1,140 s on 16 vCPUs (AMD EPYC).", "HSE06 single point, with the orbitals' phases, in VASP (64 atoms): 441 s on 16 vCPUs (Intel Xeon).", "HSE06 force constants in VASP, 2 runs (64 atoms): 1,242 to 3,398 s each on 16 vCPUs (AMD EPYC).", "PBEsol relaxation in VASP (64 atoms): 151 s on 16 vCPUs (AMD EPYC).", "PBEsol force constants in VASP (64 atoms): 345 s on 16 vCPUs (AMD EPYC)."]}